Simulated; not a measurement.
{"title": "A matched pair for the selective deposition of Ru: Ru(EtCp)(dmpd), with no inhibitor, on Pt(111) and on SiO₂", "precursor": "Ru(EtCp)(dmpd) [(2,4-dimethylpentadienyl)(ethylcyclopentadienyl)ruthenium]", "co-reactant": "H₂ [hydrogen]", "series": ["Selective deposition: Ru(EtCp)(dmpd) [(2,4-dimethylpentadienyl)(ethylcyclopentadienyl)ruthenium], with no inhibitor, on two surfaces. The first is each member in turn, and the second is amorphous SiO₂ with 4.1 OH per nm²", "Selective deposition: each precursor, with no inhibitor, on two surfaces. The first is bare Pt(111), and the second is amorphous SiO₂ with 4.1 OH per nm²"], "method": "Plane-wave PAW DFT, on periodic slabs. Learned potentials quenched any glass and proposed the poses and paths, and r²SCAN+rVV10 refined the lowest, so it gives the structures, bond lengths and charges. The other functionals' energies are single points on those structures, with hybrids only where the slab has a gap. A lower pose or path may exist, and only a few sorts of first reaction were searched.", "known_errors": "Such calculations failed our test of whether they predict a measured selectivity. A kinetic rule, which we fixed beforehand, turned their energies into a call of growth on one surface, on the other, or with no selectivity. It was right for 22 of 50 published cases (44%), where always saying “no selectivity” is right for 25. Of the 25 selective cases it got 6 and had 3 backwards, and it called 9 of the other 25 selective. Where all the functionals agreed it was right for 19 of 38. On 24 further cases it got 11, as does that same guess. This tests the slabs, the energies and that rule together, and says nothing of any one energy's accuracy. The simpler comparisons of rates that are given here weren't tested themselves, and neither they nor the methods' agreement should be read as a forecast of whether or where a film grows. Each surface is one small, ideal patch, which is taken to stay as it is. A rate is that of the most reactive site that was found, however scarce, so a face with few such sites can seem as reactive as one with many. Steps, grain boundaries, dirt, later reactions, the precursor's decomposition in the gas and the growth of nuclei are left out, so a ratio of first steps' rates isn't a film's selectivity. This method's transition states missed our check against measurements: r²SCAN+rVV10 put 18 of 19, mostly of small molecules on silicon and metals, lower against the gas than experiments do, and was off by 0.38 eV on average (76% of their mean size, or 3.7 decades in a rate at 250 °C), and rev-vdW-DF2 by 0.30 eV (59%). A second check judged r²SCAN+rVV10's mean errors by pass marks that we fixed beforehand. Its measurements are mostly of small molecules, and its desorptions mostly of weakly bound ones, near 200 K. The 55 free-energy barriers to desorption from metals were 22% off, mostly too high, which passes, but is no better than guessing one value for all (rev-vdW-DF2 was 30% off, mostly too low, and misses). Without Au and Ag r²SCAN+rVV10's error is 32%, which would miss. The 31 on bare oxides and graphite were 18% off, which passes (rev-vdW-DF2 was 29% off, and misses). The 20 prefactors of desorption were 1.5 decades off, mostly too high, which only just passes, but is no better than guessing one value for all. The 16 free-energy barriers to a first reaction on metals were 26% off, mostly too low, which misses (rev-vdW-DF2 was 26% off, mostly too low, and misses). The 14 free-energy barriers to a layer's decomposition on metals were 51% off, mostly too high, which misses, and is no better than guessing one value for all (rev-vdW-DF2 was 50% off, and misses). The worst was four times too high, in a perfect layer that left its fragments no free site, and 3 more layers gave no value. The 10 chances that a precursor reacts at a collision were 4.2 decades off, too high in 8, which misses, and is no better than guessing one value for all (rev-vdW-DF2 was 4.0 decades off, too high in 8, and misses). About half of those references are our estimates from the dose that saturates a face, whereas the calculation is for its best site. The 12 chances that H₂ or CH₄ reacts at a collision with a metal were 1.6 decades off, too high in 12, which passes (rev-vdW-DF2 was 1.0 decades off, too high in 10, and passes). The 43 full layers' densities were 27% off, which misses. On metals the outcome was right for 42 of 43 molecules that react on heating, and 18 of 27 that leave whole, which misses. Another 5 of its slowest cases hadn't ended. No rate was checked for a precursor of Mo, Ru or Hf, on a native oxide, or for any precursor on a layer. The SiO₂ slab isn't in its lowest form. The values here count from the slab as it was prepared, unless they say otherwise.", "definitions": "Energies are electronic ones, in eV, with no zero-point term. A binding energy, a top and a reaction energy count from the surface and the molecule apart, and are negative where they lie lower. A reaction's top is its highest saddle, or what stands in for one, and its products may lie higher still. Its barrier is that top above the whole molecule's bound state, as it's given. No barrier was searched between that state and the gas or a path's start, so the desorption barrier is taken as the binding's size. A reaction's values are those of the site where its path was followed, and its product may lie lower at another. A table of the fastest reaction's rates takes each method's own fastest at each temperature. A star marks what is bound to the surface, and ·H a molecule or ligand that has taken up a hydrogen.", "rates": {"about": "Rates are by transition-state theory, from each named method's energies on r²SCAN+rVV10's structures, with a value for each temperature. The spread is the range of the methods' logarithms. rev-vdW-DF2 and optB88-vdW are close kin, so their agreement shows little. Gases are ideal, with their translation, rigid rotation, symmetry number and spin. Calculated vibrations are r²SCAN+rVV10's harmonic ones, of the whole molecule and of the surface's light atoms that it engages. A small imaginary one counts as real, and any under 50 cm⁻¹ is raised to that. Estimated vibrations come from a rule of ours, which turns a gas's rigid motions into soft vibrations and is fitted to calculated ones, so their prefactors are only typical ones. On 919 calculated states, most of them outside that fit, it misses the free energy's thermal part by 12% on average (about 13-fold in a rate at 280 °C), and by far more with bulky ligands, so it's shifted to match a like calculated state where there is one. Where H₂ meets a precursor's fragment, the estimate for a top or an added product is instead the median of the like calculated ones, which misses those by 7% on average. Every site is taken to cover 0.2 nm², to match the calculated one, to ignore its neighbours and to trap each molecule that strikes it while it's empty. Desorption follows from that by detailed balance. “At once” marks a constant over kT/h, about 10¹³ s⁻¹, where this theory fails and no spread is given. A reaction's rate is how fast an unreacted site is converted for good, if that were its only reaction. A product can fall back until its by-product leaves, or until a further step uses it up, which is assumed to take a second. Only the time that a site spends unreacted is counted, so a rate can exceed that step's. A reaction with no barrier, whose product lies below the bound molecule, is taken straight from the gas, with no wait as that molecule, so its rate is an upper limit. An H atom that splits off an arriving molecule on a metal is assumed not to return. The rate includes the wait for a molecule, so it can't exceed the collisions, and methods that all reach that limit may still differ on the barrier. Tunnelling, other conformers and a weakly bound molecule's free gliding are left out, so the spread isn't the whole error. These are single steps on an ideal face, and not rates of growth.", "celsius": [150, 250, 350], "pressures_Pa": {"precursor": 10, "co-reactant": 100}}, "surfaces": {"Pt(111)": {"is": "bare Pt(111)", "work_function_eV": {"r²SCAN+rVV10": 5.82}}, "SiO₂": {"is": "amorphous SiO₂ with 4.1 OH per nm²", "note": "This is one patch of 1.5 nm² of one glass, whose sites differ from each other and from other patches'. It has strained small rings, and hollows about 5 Å deep.", "slab's_band_edges_from_the_vacuum_eV": {"r²SCAN+rVV10": {"highest_filled": -8.15, "lowest_empty": -1.93}, "HSE06-D3(BJ)": {"highest_filled": -9.09, "lowest_empty": -1.75}}}}, "precursor_on_the_clean_surfaces": {"Pt(111)": {"cell": "1.07 nm², 64 atoms before the gas, 3×3 k-points and 570 eV", "doubts": ["Some of these results are doubtful; see the notes after them."], "whole_molecule": {"shortest_distances_Å": {"its Ru to the face's Pt": 2.54, "its C to the face's Pt": 2.08}, "its_most_stretched_bond": "Ru–C, by 93%", "bader_charge_of_the_bound_molecule_e": 0.44, "binding_energy_eV": {"r²SCAN+rVV10": -3.24, "rev-vdW-DF2": -2.54, "optB88-vdW": -2.58, "spread": "0.70 eV (22%)"}, "vibrations": "calculated", "desorption": {"log10_prefactor_per_second_at_250_C": 20.3, "log10_rate_constant_per_second": {"r²SCAN+rVV10": [-18.6, -11.1, -6.1], "rev-vdW-DF2": [-10.2, -4.4, -0.4], "optB88-vdW": [-10.7, -4.7, -0.7], "spread": [8.4, 6.7, 5.7]}}}, "fastest_reaction_by_r²SCAN+rVV10_at_250_C": {"equation": "Ru(EtCp)(dmpd) → C₁₄H₁₉Ru* + H*, by C–H scission", "doubts": ["Some of these results are doubtful; see the notes after them."], "sort": "scission of one of its C–H bonds", "lengths_at_its_top_Å": {"C–H, parting": 1.54}, "bader_charge_of_the_gas's_atoms_at_its_end_e": 0.39, "barrier_eV": {"rev-vdW-DF2": 0.86, "optB88-vdW": 0.9}, "reaction_energy_eV": {"r²SCAN+rVV10": -3.04, "rev-vdW-DF2": -2.35, "optB88-vdW": -2.35, "spread": "0.69 eV (23%)"}, "vibrations": "calculated", "log10_prefactor_per_second_at_250_C": 13.7, "notes_on_the_results": {"doubts": ["By r²SCAN+rVV10 at 250 °C its H could return within a second, so its rate holds only if that H is carried off.", "On its path the molecule comes near its periodic image, so the values include that contact.", "Its reaction energy is that of a lower form of the product, to which no way was calculated."]}}, "log10_rate_of_the_fastest_reaction_per_site_per_second": {"r²SCAN+rVV10": [3.6, 4.1, 4.1], "rev-vdW-DF2": [3.9, 4.1, 4.1], "optB88-vdW": [3.7, 4.1, 4.1], "spread": [0.3, 0.0, 0.0]}, "other_reactions": [{"equation": "Ru(EtCp)(dmpd) → Ru(EtCp)* + dmpd*", "doubts": ["Some of these results are doubtful; see the notes after them."], "r²SCAN+rVV10": {"reaction_energy_eV": -3.48}, "notes_on_the_results": {"doubts": ["One of its bonds parts where no saddle was located, so its saddle is that of another stage.", "Its saddle is very loose, or another motion's.", "On its path the molecule comes near its periodic image, so the values include that contact."]}}], "notes_on_the_results": {"doubts": ["The bound molecule has a bond far longer than in the gas (Ru–C, by 93%), so it's only loosely called whole. Its binding, and the barriers that count from it, are those of a molecule that has already opened or partly come apart.", "The program warned of the electronic state or energy of the bound molecule (unconfirmed nonmagnetic state)."]}}}, "co_reactant_on_the_clean_surface": {"Pt(111)": {"cell": "1.07 nm², 64 atoms before the gas, 3×3 k-points and 570 eV", "doubts": ["Some of these results are doubtful; see the notes after them."], "whole_molecule": {"shortest_distances_Å": {"its H to the face's Pt": 2.55}, "bader_charge_of_the_bound_molecule_e": -0.01, "binding_energy_eV": {"r²SCAN+rVV10": -0.08, "rev-vdW-DF2": -0.05, "optB88-vdW": -0.07, "spread": "0.03 eV"}, "vibrations": "calculated", "desorption": {"log10_prefactor_per_second_at_250_C": 11.1, "log10_rate_constant_per_second": {"r²SCAN+rVV10": [11.1, 11.1, 11.1], "rev-vdW-DF2": [11.4, 11.4, 11.3], "optB88-vdW": [11.2, 11.2, 11.2], "spread": [0.3, 0.3, 0.2]}}}, "fastest_reaction_by_r²SCAN+rVV10_at_250_C": {"equation": "H₂ → H* + H* (one of its paths)", "doubts": ["Some of these results are doubtful; see the notes after them."], "sort": "a reaction in which its H–H bond parts", "bader_charge_of_the_gas's_atoms_at_its_end_e": -0.01, "reaction_energy_eV": {"r²SCAN+rVV10": -1.05, "rev-vdW-DF2": -0.78, "optB88-vdW": -0.69, "spread": "0.36 eV (34%)"}, "vibrations": "calculated", "notes_on_the_results": {"doubts": ["No barrier was found on the path to its product. By r²SCAN+rVV10 at 250 °C its H could return within a second, so its rate holds only if that H is carried off."]}}, "log10_rate_of_the_fastest_reaction_per_site_per_second": {"r²SCAN+rVV10": [6.3, 6.2, 6.2], "rev-vdW-DF2": [6.3, 6.2, 6.2], "optB88-vdW": [6.3, 6.2, 6.2], "spread": [0.0, 0.0, 0.0]}, "other_reactions": [{"equation": "H₂ → H* + H* (one of its paths)", "doubts": ["Some of these results are doubtful; see the notes after them."], "r²SCAN+rVV10": {"top_eV": -0.06, "reaction_energy_eV": -1.05}, "notes_on_the_results": {"doubts": ["Its saddle is very loose, or another motion's."]}}], "notes_on_the_results": {"doubts": ["The program warned of the electronic state or energy of the bound molecule (unconfirmed nonmagnetic state)."]}}}, "co_reactant_on_what_the_precursor_leaves_at_250_C": {"SiO₂": {"the_fragment": "It's the product of O–H* + Ru(EtCp)(dmpd) → O–Ru(EtCp)* + Hdmpd. The fragment is taken as given. By r²SCAN+rVV10 at 250 °C and 10 Pa it forms at 10^-3.0 s⁻¹ for each site. That first reaction has doubts of its own. An atom that is called the face's may be the fragment's.", "whole_molecule": {"shortest_distances_Å": {"its H to the face's Ru": 1.74}, "its_most_stretched_bond": "H–H, by 15%", "bader_charge_of_the_bound_molecule_e": -0.03, "binding_energy_eV": {"r²SCAN+rVV10": -0.43, "rev-vdW-DF2": -0.35, "optB88-vdW": -0.35, "HSE06-D3(BJ)": -0.4, "ωB97M-V": -0.42, "spread": "0.08 eV (19%)"}, "vibrations": "calculated", "desorption": {"log10_prefactor_per_second_at_250_C": 15.3, "log10_rate_constant_per_second": {"r²SCAN+rVV10": [11.4, 12.1, 12.6], "rev-vdW-DF2": [12.3, 12.9, "at once"], "optB88-vdW": [12.3, 12.9, "at once"], "HSE06-D3(BJ)": [11.7, 12.4, 12.8], "ωB97M-V": [11.4, 12.2, 12.7], "spread": [0.9, 0.8, null]}}}, "fastest_reaction_by_r²SCAN+rVV10_at_250_C": {"equation": "Ru(EtCp)* + H₂ → RuH* + EtCpH", "doubts": ["Some of these results are doubtful; see the notes after them."], "sort": "transfer of its hydrogen to the fragment's EtCp", "lengths_at_its_top_Å": {"H–H, parting": 2.65, "H–C, forming": 2.07, "Ru–H, forming": 1.59}, "barrier_eV": {"r²SCAN+rVV10": 1.5, "rev-vdW-DF2": 1.35, "optB88-vdW": 1.42, "HSE06-D3(BJ)": 1.62, "ωB97M-V": 1.79, "spread": "0.44 eV (29%)"}, "top_eV": {"r²SCAN+rVV10": 1.08, "rev-vdW-DF2": 1.01, "optB88-vdW": 1.07, "HSE06-D3(BJ)": 1.22, "ωB97M-V": 1.37, "spread": "0.36 eV (33%)"}, "reaction_energy_with_the_by_product_in_the_gas_eV": {"r²SCAN+rVV10": 3.79, "rev-vdW-DF2": 3.8, "optB88-vdW": 3.93, "HSE06-D3(BJ)": 3.65, "ωB97M-V": 3.51, "spread": "0.42 eV (11%)"}, "the_same_with_the_product_settled_to_a_lower_form_which_the_rates_do_not_use_eV": {"r²SCAN+rVV10": 2.72, "rev-vdW-DF2": 3.04, "optB88-vdW": 3.13, "HSE06-D3(BJ)": 2.62, "ωB97M-V": 2.64, "spread": "0.51 eV (19%)"}, "desorption_barrier_of_the_by_product_eV": {"r²SCAN+rVV10": 3.89, "rev-vdW-DF2": 3.82, "optB88-vdW": 3.94, "HSE06-D3(BJ)": 3.64, "ωB97M-V": 3.35, "spread": "0.59 eV (15%)"}, "vibrations": "calculated and estimated", "log10_prefactor_per_second_at_250_C": 12.9, "notes_on_the_results": {"doubts": ["By r²SCAN+rVV10 at 250 °C its product mostly falls back, so its rate rests on the assumed further step, and would be higher if that is quicker.", "Its saddle is very loose, or another motion's."]}}, "log10_rate_of_the_fastest_reaction_per_site_per_second": {"r²SCAN+rVV10": [-10.3, -10.3, -10.3], "rev-vdW-DF2": [-11.1, -11.0, -11.0], "optB88-vdW": [-11.2, -11.1, -11.1], "HSE06-D3(BJ)": [-11.8, -11.3, -11.2], "ωB97M-V": [-13.6, -12.8, -12.5], "spread": [3.3, 2.5, 2.2]}, "other_reactions": [{"equation": "Ru(EtCp)* + H₂ → RuH(EtCp)* + H*, with that H on an atom that held the fragment", "doubts": ["Some of these results are doubtful; see the notes after them."], "r²SCAN+rVV10": {"top_eV": 0.44, "reaction_energy_eV": 0.41}, "notes_on_the_results": {"doubts": ["At 250 °C its product mostly falls back.", "Its product is only a shoulder just past the saddle, and no settled form of it was found."]}}]}}, "comparison": {"about": "These are calculated steps on ideal slabs, and no forecast of whether or where a film grows, even where the methods agree. A rule that we built on such steps called 22 of 50 published cases of selective deposition rightly (44%), where always saying “no selectivity” gets 25. What follows comes from the same states as the rates above. The precursor's uptake is how often an empty site gains it for at least a second. Where the bound molecule stays that long, every collision is assumed to count, less any that a calculated saddle before that state turns back. Otherwise it's the collisions times the chance of its likeliest reaction that leaves its central atom there. It has a range where a product can fall back or carry that atom off, or where the whole molecule, if it ignored its neighbours, would fill most sites but leaves within a second, as the further step that uses that state up takes a second or no time. Where r²SCAN+rVV10 has a by-product leave within that second, its calculated exit is the further step, and gives no range.", "log10_of_the_precursor's_uptake_on_Pt(111)_over_that_on_SiO₂": {"r²SCAN+rVV10": ["0.0 to 7.8", 7.1, 5.8], "rev-vdW-DF2": ["0.1 to 9.6", 8.1, 6.6], "optB88-vdW": ["0.0 to 4.3", 4.3, 3.4], "spread": [5.3, 3.8, 3.2]}, "at_250_C": "By r²SCAN+rVV10, on Pt(111) the precursor binds by 3.2 eV and stays, and is assumed to be taken up at every collision, which is an upper limit, as any barrier on its way in is left out. On Pt(111) its bound state already has a bond far longer than in the gas, and so is partly reacted. On SiO₂ the precursor is taken up by reacting (O–H* + Ru(EtCp)(dmpd) → O–Ru(EtCp)* + Hdmpd), at very roughly 10^-3 s⁻¹. On SiO₂ the top is approximate, so the rate is rough. Its calculated uptake is at least tenfold faster on Pt(111) by all 3 methods."}, "run_times": {"about": "Measured hours of all the calculations that this pair draws on, most of which other records share. A card is a GPU.", "programs": ["dft", "dft", "PET-MAD-S 1.6.0", "dft-python", "simple-dftd3 1.7"], "r²SCAN+rVV10": {"core_hours": 2173.48, "card_hours": 0.22}, "rev-vdW-DF2": {"core_hours": 98.41}, "optB88-vdW": {"core_hours": 97.5}, "HSE06-D3(BJ)": {"core_hours": 38.29, "card_hours": 0.1}, "ωB97M-V": {"core_hours": 86.62, "card_hours": 0.32}, "searches, and other runs": {"core_hours": 372.57, "card_hours": 0.2}}}